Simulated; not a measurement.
{"formula": "TiMnFe", "space_group": "Imma", "property": "Bader charges", "method": {"name": "r²SCAN, with Bader's analysis of the density", "program": "our DFT code", "known_error": "In our tests on over 100 crystals, our DFT code's and VASP's mean charges of an element differed by 0.01 e in the median, and by about 0.3 e at most, in perchlorates, where our DFT code's match a calculation with all the electrons."}, "notes": ["A Bader charge is not an oxidation state: in a salt it's usually smaller, and in an alloy it also counts how the atoms share the space.", "Our own script averages the atoms' charges, and gives any maximum of the density on a bond between two like atoms of a non-metal or metalloid to those atoms.", "Electrons between the atoms, as in an electride, count as an atom's unless the density has a maximum there.", "The remaining notes are on the crystal's structure and ground state.", "r²SCAN puts the magnetic metals Cr, Fe and Co too low in energy beside many of their compounds, so one that has been made can seem unstable, most of all where that element is among its competing phases.", "r²SCAN can give a metal moments that are too large, or that the real one lacks, and can choose the wrong order."], "values": {"mean_charges_e": {"Ti": 1.24, "Mn": -0.47, "Fe": -0.77}, "mean_basin_volumes_Å3": {"Ti": 11.1, "Mn": 14.4, "Fe": 14.9}}, "structure": {"cell": {"a": 4.967, "b": 4.763, "c": 6.823}, "sites": [["Ti", "4e", 0, 0.25, 0.6257], ["Mn", "4c", 0.25, 0.25, 0.25], ["Fe", "4a", 0, 0, 0]], "relaxed_in": "r²SCAN", "starting_structure": "a calculated one from the Alexandria database"}, "ground_state": {"method": "r²SCAN", "program": "our DFT code", "energy_above_hull_meV_per_atom": 23, "magnetic_order": "ferrimagnetic"}, "run_times": {"this_property": ["Our DFT code, r²SCAN single point with Bader charges (6 atoms, 1,152 k-points, spin-polarised): 89 s on 4 vCPUs (AMD EPYC)."]}}